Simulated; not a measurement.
{"step": "Ir(acac)3* → Ir(CH3C(O)CHC(CH2)O)(acac)2* + H*", "abbreviations": {"acac": "acetylacetonate, C5H7O2"}, "face": "IrAl(110)", "about": "Part of a network of reactions for the thermal atomic layer deposition of IrAl on itself. The slab was cut from the crystal at rev-vdW-DF2's lattice (a = 3.006 Å), and is 6.5 Å thick, with its lowest 50% of atoms held and Al and Ir outermost. In rev-vdW-DF2 it had the lowest surface energy, by only 1 to 3%, of 8 endings of 5 low-index faces that aren't polar, each in its smallest cell, at chemical potentials midway between those of the film's equilibria with its two neighbouring solids. In rev-vdW-DF2's tests of this slab with Cl, CO and an adatom, a finer k-mesh than the energies' moved an energy of adsorption by up to 0.04 eV (2.2%), a wider cell (where the site was the same) by 0.02 eV (1.0%), and more held layers by 0.08 eV (4.1%), where the percentages are of those energies' mean size.", "method": "Plane-wave PAW DFT in our DFT code. rev-vdW-DF2 made the structures and vibrations, from starts that learned potentials proposed, and r²SCAN+rVV10, optB88-vdW and RPBE are single points on those structures. optB88-vdW is close kin to rev-vdW-DF2, so their agreement shows little, and RPBE has no dispersion, so it binds large fragments too weakly. A star marks what is adsorbed. Each fragment is alone in its cell on a clean face, where a film that grows is crowded and rough. Energies are electronic, with no zero-point energy unless they say so. The slab is Al56Ir56, with its lowest 56 atoms held, in a cell of 1.79 nm² by 27.5 Å, with a dipole correction. Its k-mesh is 2×2 shifted for structures and 2×2 shifted for energies, which are extrapolated from a Gaussian smearing of 0.2 eV. Each energy had a search for lower electronic states. rev-vdW-DF2's also tested for a magnet, and the other methods have spin only where it found one. Wavenumbers are with the slab held still, so by the reduced mass the stretch of a bond to one of its atoms is too low, by up to about half where that atom is much the lighter. Reactants and products are each at their lowest found, and apart, from runs that aren't among those timed here. For a metal complex that any cycle doses, a whole silane, H2, O2, O3 and N2O, that is only among the forms in which it lands from the gas. Free molecules and solids were relaxed in rev-vdW-DF2 too, in cells and meshes of their own, and each method has one cutoff for them and the slab. Atoms count as bonded within 1.22 times the sum of their covalent radii plus 0.1 Å, and hollows of different stacking aren't told apart.", "search": "The learned potential PET-MAD began 18 scans and 40 guesses with the bonds half made, and refined the lowest, which it also tried at 24 other places. Another learned potential climbed from 32 copies of the lowest tops. A second search began from a low pose of Ir(acac)3* that DFT had relaxed. DFT tried 3 of the lowest paths, and a lower one may exist. Moves between sites and conformers are taken to be faster than the step. One calculator jumped between all these structures, which is the likely cause of any warning on its trajectory's energy.", "known_errors": ["Against 15 barriers of small molecules on Ru, Rh, Ir and NiAl, derived from measurements (three are those of functionals that match molecular beams, one of them RPBE), the mean absolute error was 0.41 eV (46% of the mean size) in rev-vdW-DF2, 0.50 (55%) in r²SCAN+rVV10, 0.35 (39%) in optB88-vdW and 0.16 (18%) in RPBE. On average rev-vdW-DF2 put the 7 from the gas 0.56 eV (77%) too low, the 5 splittings on the surface 0.29 eV (31%) too low and the 3 recombinations 0.28 eV (22%) too high. In rev-vdW-DF2, 29 differences between them of over 0.2 eV (0.87 on average) were 58% off, and 86% had the right sign. So rev-vdW-DF2 missed our pass mark (0.2 eV and 25%, with differences under 50% off and 85% right in sign). RPBE met it. Trends between faces are barely tested. No measured case had a halogen, a precursor or a large ligand, or was on Mo or a silicide.", "In all 26 whole reactions that were checked against tabulated enthalpies (of metal halides, carbonyls and RuO₄), all four methods put the way from the gaseous precursor to the film too far uphill, by a mean 1.6 to 1.9 eV a molecule (47% to 57% of the mean size). Their spread doesn't show this error, and how it's shared among the steps is unknown.", "A random 162 steps were searched again on PET-MAD alone, about three times as hard and from another seed. In rev-vdW-DF2 its top was over 0.1 eV lower (about 14% of a typical barrier) in 24, and that much higher in 11. Only 10 of the lower ones were converged saddles that lead to the products, and those were at most 0.5 eV lower.", "As a test of the program alone, VASP made r²SCAN+rVV10 single points on the same structures for 1099 steps of smaller fragments without spin. Its barriers differed from our DFT code's by a mean 0.004 eV (0.6% of their mean size), and by at most 0.03."], "outcome": "The top is a saddle that was converged on DFT's forces, with a negative curvature along its mode. DFT relaxations from its two sides gave the structures before and after it. Those could stop at 0.05 eV/Å, so either may be a shelf and no true minimum.", "top_above_the_reactants_eV": {"rev-vdW-DF2": 0.39, "r²SCAN+rVV10": 0.45, "optB88-vdW": 0.37, "RPBE": 0.42, "range": "0.08 eV, 20% of their mean size (0.08 eV without RPBE)"}, "top_above_the_free_molecule_eV": {"rev-vdW-DF2": -1.27, "r²SCAN+rVV10": -1.83, "optB88-vdW": -1.26, "RPBE": 2.36, "range": "4.19 eV, 249% of their mean size (0.57 eV without RPBE)", "signs": "differ, but only by RPBE's"}, "reaction_energy_eV": {"rev-vdW-DF2": -1.33, "r²SCAN+rVV10": -1.42, "optB88-vdW": -1.23, "RPBE": -0.33, "range": "1.09 eV, 101% of their mean size (0.19 eV without RPBE)", "signs": "agree"}, "rates": {"about": "By transition-state theory, at kT/h over the highest in free energy of the top and the two sides, with no tunnelling, diffusion or count of equivalent paths. Where two fragments meet, a constant is per site, and is to be multiplied by both coverages. The adsorbate's atoms vibrate harmonically on a rigid slab, with imaginary modes and those under 50 cm⁻¹ raised to that, which understates the entropy of what is loosely bound.", "°C": [200, 300, 400], "forward": {"rev-vdW-DF2_zero_point_change_to_the_top_eV": -0.18, "rev-vdW-DF2_prefactor_over_the_top_at_300_°C_per_s": "7.6e+12", "log10_rate_constant_per_s": {"rev-vdW-DF2": [10.5, 11.0, 11.3], "r²SCAN+rVV10": [9.9, 10.5, 10.9], "optB88-vdW": [10.7, 11.2, 11.5], "RPBE": [10.2, 10.7, 11.1], "range": [0.8, 0.7, 0.6], "range_without_RPBE": [0.8, 0.7, 0.6]}}, "backward": {"rev-vdW-DF2_zero_point_change_to_the_top_eV": 0.0, "rev-vdW-DF2_prefactor_over_the_top_at_300_°C_per_s": "7.4e+13", "log10_rate_constant_per_s": {"rev-vdW-DF2": [-4.5, -1.3, 1.0], "r²SCAN+rVV10": [-6.1, -2.6, -0.1], "optB88-vdW": [-3.2, -0.2, 1.9], "RPBE": [5.8, 7.3, 8.3], "range": [11.9, 9.9, 8.4], "range_without_RPBE": [2.9, 2.4, 2.0]}}, "from_the_gas": {"about": "Of an ideal gas that is trapped at every collision, and then either leaves or takes this step, on 15 sites a nm².", "collisions_per_site_and_s_at_10_Pa": [3600.0, 3300.0, 3100.0], "log10_chance_per_collision": {"rev-vdW-DF2": [0.0, 0.0, -0.1], "r²SCAN+rVV10": [0.0, 0.0, 0.0], "optB88-vdW": [0.0, 0.0, -0.1], "RPBE": [-33.6, -29.6, -26.6], "range": [33.6, 29.6, 26.6], "range_without_RPBE": [0.0, 0.0, 0.1]}}}, "in_rev-vdW-DF2": {"apart": {"Ir(acac)3*": "C to 1 Ir (×5); O to 1 Al (×2); O to 1 Ir", "Ir(CH3C(O)CHC(CH2)O)(acac)2*": "Ir to 2 Al and 1 Ir; C to 1 Ir (×6); C to 1 Al; O to 1 Al (×4); C to 1 Al and 1 Ir", "H*": "H to 1 Ir"}, "along_the_path": {"before": {"eV_against_the_top_on_the_structures_mesh": -0.33, "parting_C25–H26_Å": 1.1, "bonded": "C to 1 Ir (×3); O to 1 Al (×2); C to 1 Al and 1 Ir"}, "top": {"eV_against_the_top_on_the_structures_mesh": 0.0, "parting_C25–H26_Å": 1.41, "bonded": "C to 1 Ir (×4); O to 1 Al (×2); H to 1 Ir; O to 1 Ir"}, "after": {"eV_against_the_top_on_the_structures_mesh": -0.53, "parting_C25–H26_Å": 2.56, "bonded": "C to 1 Ir (×4); O to 1 Al (×2); H to 1 Ir; O to 1 Ir"}}, "at_the_top": {"bonds_to_the_slab_Å": {"C20–Ir(s)": [2.19], "O21–Al(s)": [1.87], "C22–Ir(s)": [2.3], "H26–Ir(s)": [1.93], "O29–Ir(s)": [2.33], "C34–Ir(s)": [2.21], "O35–Al(s)": [1.82], "C36–Ir(s)": [2.27]}, "own_bonds_Å": {"C2–C6": 1.5, "Ir1–O7": 2.02, "C6–O7": 1.29, "C6–C8": 1.4, "C8–C10": 1.41, "C10–C11": 1.5, "Ir1–O15": 2.0, "C10–O15": 1.28, "C16–C20": 1.51, "Ir1–O21": 2.08, "C20–O21": 1.43, "C20–C22": 1.45, "C22–C24": 1.46, "C24–C25": 1.42, "Ir1–O29": 2.06, "C24–O29": 1.36, "C30–C34": 1.52, "Ir1–O35": 2.08, "C34–O35": 1.47, "C34–C36": 1.52, "C36–C38": 1.46, "C38–C39": 1.5, "Ir1–O43": 2.01, "C38–O43": 1.28}, "bader_charge_e": -1.52, "bader_charges_e": {"Ir1": 1.5, "C2": 0.03, "C6": 0.71, "O7": -1.06, "C8": -0.05, "C10": 0.73, "C11": 0.02, "O15": -1.04, "C16": 0.02, "C20": 0.36, "O21": -1.2, "C22": -0.1, "C24": 0.52, "C25": -0.09, "O29": -1.03, "C30": 0.04, "C34": 0.3, "O35": -1.19, "C36": -0.11, "C38": 0.76, "C39": 0.01, "O43": -1.06}, "work_function_eV": {"clean": 5.18, "with_it": 3.9}, "d_band_centre_of_the_bonded_atoms_when_clean_eV": -1.7, "largest_move_of_a_slab_atom_Å": 0.21, "wavenumbers_cm-1": "1020i 32 48 53 61 75 82 90 94 96 114 135 140 163 174 183 195 204 218 226 231 242 243 256 263 269 270 280 286 288 307 319 331 369 388 395 418 437 448 467 480 491 501 528 536 569 590 609 614 642 646 655 687 693 708 759 774 784 824 841 884 919 920 924 944 947 953 990 994 1003 1007 1014 1016 1019 1022 1039 1054 1062 1082 1129 1155 1190 1192 1206 1250 1262 1285 1326 1340 1345 1345 1349 1351 1386 1399 1405 1413 1414 1417 1419 1420 1421 1425 1441 1448 1452 1469 1512 1523 2890 2908 2916 2937 2952 2952 2970 2993 2999 3005 3008 3015 3017 3022 3030 3053 3054 3054 3106 3108", "structure_Å": "Ir1 0.00 0.00 3.02; C2 -2.74 0.47 6.26; H3 -2.72 1.11 7.16; H4 -3.64 0.70 5.67; H5 -2.82 -0.58 6.57; C6 -1.51 0.66 5.41; O7 -1.49 -0.11 4.38; C8 -0.55 1.61 5.77; H9 -0.75 2.18 6.67; C10 0.67 1.89 5.11; C11 1.58 2.96 5.64; H12 2.59 2.54 5.78; H13 1.23 3.38 6.59; H14 1.67 3.76 4.89; O15 1.11 1.31 4.05; C16 -3.29 -2.13 2.80; H17 -4.38 -2.05 2.78; H18 -2.92 -2.02 3.83; H19 -2.99 -3.13 2.44; C20 -2.64 -1.05 1.95; O21 -1.23 -1.24 1.89; C22 -3.17 0.30 2.08; H23 -4.16 0.35 2.55; C24 -2.38 1.51 2.29; C25 -2.96 2.76 2.61; H26 -3.10 3.55 1.45; H27 -2.30 3.46 3.14; H28 -4.00 2.76 2.95; O29 -1.04 1.51 2.08; C30 3.69 -0.19 3.01; H31 3.99 0.86 2.87; H32 4.60 -0.80 3.06; H33 3.14 -0.27 3.96; C34 2.81 -0.65 1.85; O35 1.63 0.21 1.75; C36 2.34 -2.09 1.98; H37 3.21 -2.76 2.08; C38 1.46 -2.48 3.07; C39 1.41 -3.93 3.48; H40 2.18 -4.53 2.98; H41 0.42 -4.34 3.21; H42 1.51 -4.00 4.57; O43 0.75 -1.71 3.79; Ir(s) -3.39 -0.55 -0.04; Al(s) -0.86 -1.55 0.09; Ir(s) -3.42 4.57 -0.16; Ir(s) -0.99 1.26 -0.23; Ir(s) 3.86 -0.65 -0.09; Al(s) 1.44 0.36 -0.05; Ir(s) 1.56 -2.43 -0.13"}}, "notes": ["Ir(acac)3* is taken as it lands from the gas, with no full bond from its Ir to the slab. A form with one may be much lower, and may be the one in which it lands on another face.", "Whatever has over nine atoms other than H is in a wider cell than the rest. Each energy is taken against its own cell's clean slab.", "In RPBE the reactant lies above the free molecule at this structure, so that method's rates here mean little."], "run_times": ["a search for a fragment's poses with the learned potential PET-MAD (155 atoms): 2,780 s on 16 vCPUs (Intel Xeon).", "a search for a step's saddles with the learned potential PET-MAD, 2 runs (155 atoms): 1,827 to 4,534 s each on 16 vCPUs (AMD EPYC, AMD EPYC 9755).", "rev-vdW-DF2 search for a saddle and its ends in our DFT code, with the learned potential PET-MAD choosing the steps, 3 runs (155 atoms): 1,335 to 2,798 s each on 16 vCPUs (AMD EPYC, AMD EPYC 9755).", "rev-vdW-DF2 relaxation of a slab in our DFT code (112 atoms): 81 s on 16 vCPUs (AMD EPYC).", "rev-vdW-DF2 single point on a slab in our DFT code, with a search for lower electronic states, 3 runs (112 to 155 atoms): 55 to 814 s each on 16 vCPUs (AMD EPYC, AMD EPYC 9755).", "r²SCAN+rVV10 single point on a slab in our DFT code, with a search for lower electronic states, 2 runs (112 to 155 atoms): 202 to 506 s each on 16 vCPUs (AMD EPYC, AMD EPYC 9755).", "optB88-vdW single point on a slab in our DFT code, with a search for lower electronic states, 2 runs (112 to 155 atoms): 88 to 187 s each on 16 vCPUs (AMD EPYC, AMD EPYC 9755).", "RPBE single point on a slab in our DFT code, with a search for lower electronic states, 2 runs (112 to 155 atoms): 48 to 158 s each on 16 vCPUs (AMD EPYC, AMD EPYC 9755).", "searches for saddles and their ends with a learned potential, and not DFT (155 atoms): 32 s on one shared H100.", "rev-vdW-DF2 force constants of an adsorbate by finite differences in our DFT code, 8 runs (155 atoms): 1,528 to 4,042 s each on 16 vCPUs (AMD EPYC 9755, Intel Xeon 6975P-C, Intel Xeon Platinum 8488C)."]}